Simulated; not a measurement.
{"formula": "K2Ni2(SO4)3", "space_group": "P2_13", "property": "refractive index and optical absorption", "method": {"name": "r²SCAN+U by independent particles, moved to HSE06's gap, without excitons, local fields, phonons or spin–orbit coupling", "program": "dft", "known_error": "We have no test on magnets, and in our tests on 54 other crystals with direct gaps over 1.2 eV, it missed the refractive index measured below the gap by 3% on average."}, "notes": ["In a magnet one shift for all transitions is crude, and those within an ion's own shell, which colour many such crystals, are missing. Its magnetic order, with its orbitals, has less symmetry than the given structure, and so adds to any difference between polarisations. Domains, or warmth, would average that part out.", "The onsets share the error of HSE06's gap. In our tests on 44 magnetic insulators of 3d metals, HSE06 missed the measured gap, mostly an edge of absorption, by 0.7 eV on average, and was usually too wide.", "The remaining notes are on the crystal's structure and ground state.", "In our tests on oxides of divalent Mn or Ni, the gap in r²SCAN with a U was mostly too narrow, by up to 1.8 eV.", "r²SCAN+U can choose the wrong magnetic order, or give one to a crystal that really has none."], "caution": "The crystal's structure or ground state is in some doubt; see the notes after the results.", "values": {"refractive_index_at_long_wavelengths": 1.63, "electronic_permittivity": 2.67, "refractive_index_at_589_nm": 1.65, "abbe_number": 68, "onset_of_direct_absorption_at_1_per_μm_eV": 5.63, "onset_above_band_gap_eV": 0.09, "onset_of_direct_absorption_at_10_per_μm_eV": 6.1, "direct_absorption_at_589_nm_per_μm": 0, "efficiency_of_an_ideal_solar_cell_0.5_μm_thick_by_direct_absorption_percent": 0.0}, "measured": ["The measured refractive index is 1.62, on an annealed powder (Swanson et al., NBS Monograph 25, Section 6, 1968).", "An index that is measured with visible or near-infrared light lies above its long-wavelength limit, and the more so the nearer the light is to the gap.", "Measured: refractive index 1.7 (langbeinite, single crystal, 450 to 650 nm).", "Measured: refractive index 1.7 (at 450-650 nm)."], "structure": {"cell": {"a": 9.853}, "sites": [["K", "4a", 0.0499, 0.0499, 0.0499], ["K", "4a", 0.8151, 0.8151, 0.8151], ["Ni", "4a", 0.3358, 0.3358, 0.3358], ["Ni", "4a", 0.5938, 0.5938, 0.5938], ["S", "12b", 0.0207, 0.2175, 0.3774], ["O", "12b", 0.0049, 0.5547, 0.7562], ["O", "12b", -0.0003, 0.0757, 0.3308], ["O", "12b", 0.0357, 0.8101, 0.2256], ["O", "12b", 0.096, 0.8349, 0.7422]], "relaxed_in": "r²SCAN+U (U = 2.4 eV on Ni)", "starting_structure": "a measured one from the Crystallography Open Database"}, "ground_state": {"method": "r²SCAN+U", "program": "dft", "energy_above_hull_meV_per_atom": 0, "magnetic_order": "antiferromagnetic", "kind_of_order_is_decided_in_this_method": false}, "notes_on_the_results": {"notes": ["Every transition is moved up by 1.29 eV, which makes the least direct gap 5.54 eV, as in HSE06. That is also its band gap.", "The transition across r²SCAN+U's least direct gap, at M, is forbidden or nearly so: its Kane energy 2|p|²/m is under 0.01 eV. No transition at that point up to 3.0 eV higher has a mean Kane energy of 1 eV.", "The polarisations' onsets lie close together: their spread, from where one reaches 1 per μm to where all do, is 0.07 eV.", "Up to 13 eV, the mean ε₂, smoothed by 0.1 eV, has peaks of 0.89 at 6.3 eV, 0.47 at 8.1 eV and 3.3 at 12.2 eV.", "The remaining notes are on the crystal's structure and ground state.", "The magnetic order is undecided, since the lowest states are too close to rank with confidence."]}, "run_times": {"this_property": ["HSE06 single point with band energies (76 atoms, 4 k-points, bands at 4 k-points, spin-polarised): 2.5 min on 32 vCPUs (Intel Xeon).", "r²SCAN+U single point with independent-particle optics (76 atoms, 54 k-points, 539 bands, k·p interpolation between the k-points, spin-polarised): 6.6 min on 16 vCPUs (AMD EPYC).", "r²SCAN+U single point with independent-particle optics (76 atoms, 54 k-points, 1 k-point for the optics, 164 empty bands, spin-polarised): 14 min on 16 vCPUs (AMD EPYC).", "Together these used 6.9 vCPU-hours."]}}